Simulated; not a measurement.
{"series": "F on P's site in InP, at each charge, as a scatterer of heat", "what_changes": "the charge", "about": "These values are gathered from the members' own records, and the series may have further members that aren't given here. A pair of members is compared in the methods that have both. The methods disagree on it if two put it in opposite orders, each by more than any stated margin, and it's otherwise too close to tell if one is within that margin. Signs are counted likewise. A percentage is null where the mean size is within the margin. Agreement between methods doesn't show that they're right.", "quantities": [{"quantity": "the thermal resistivity that 1e20 defects per cm³ add at 300 K, in m K/kW", "methods_and_checks": ["Each value is from VASP's force constants in that method, our T-matrix for one defect, and phono3py's Boltzmann equation, with our own sum over the three lowest branches. HSE06 and PBEsol take part of their force constants from r²SCAN, so the three aren't independent. Scattering by free carriers is left out, and for dopants that give them the measured added resistivity is typically four times r²SCAN's. For other impurities r²SCAN's is typically off by a factor of 1.6, either way. Both missed our pass mark of 1.5. Defects nearly always lower the conductivity, so the tally of signs says little here."], "members": [{"member": "a charge of +2", "note": "It's rough in every method, for a reason that its own record gives. In r²SCAN the guest has moved 0.7 Å off the site of the P that it replaces, so it isn't a plain substitution.", "r²SCAN": 58.3, "HSE06": 51.3, "PBEsol": 65.7}, {"member": "a charge of 0", "note": "It's rough in every method, for a reason that its own record gives. In r²SCAN the guest has moved 1.2 Å off the site of the P that it replaces, so it isn't a plain substitution, and is more like an interstitial beside a vacancy.", "r²SCAN": 51.2, "HSE06": 45.0, "PBEsol": 57.9}], "agreement": {"all methods": {"on_each_member's_sign": {"agree": 2, "disagree": 0}, "on_each_pair's_order": {"agree": 1, "disagree": 0}}, "HSE06 against r²SCAN": {"on_each_member's_sign": {"agree": 2, "disagree": 0}, "on_each_pair's_order": {"agree": 1, "disagree": 0}, "mean_difference": -6.6, "mean_absolute_difference_as_percent_of_the_mean_size": 12.1, "mean_absolute_difference_in_changes_between_members_as_percent_of_their_mean_size": 11.3}, "PBEsol against r²SCAN": {"on_each_member's_sign": {"agree": 2, "disagree": 0}, "on_each_pair's_order": {"agree": 1, "disagree": 0}, "mean_difference": 7.05, "mean_absolute_difference_as_percent_of_the_mean_size": 12.9, "mean_absolute_difference_in_changes_between_members_as_percent_of_their_mean_size": 9.9}}}, {"quantity": "the fall in the conductivity, as a mean over directions, at 300 K with 1e20 defects per cm³, in per cent", "methods_and_checks": ["Each value is from VASP's force constants in that method, our T-matrix for one defect, and phono3py's Boltzmann equation, with our own sum over the three lowest branches. HSE06 and PBEsol take part of their force constants from r²SCAN, so the three aren't independent. Scattering by free carriers is left out, and for dopants that give them the measured added resistivity is typically four times r²SCAN's. For other impurities r²SCAN's is typically off by a factor of 1.6, either way. Both missed our pass mark of 1.5. Defects nearly always lower the conductivity, so the tally of signs says little here."], "members": [{"member": "a charge of +2", "note": "It's rough in every method, for a reason that its own record gives. In r²SCAN the guest has moved 0.7 Å off the site of the P that it replaces, so it isn't a plain substitution.", "r²SCAN": 78.7, "HSE06": 78.3, "PBEsol": 77.5}, {"member": "a charge of 0", "note": "It's rough in every method, for a reason that its own record gives. In r²SCAN the guest has moved 1.2 Å off the site of the P that it replaces, so it isn't a plain substitution, and is more like an interstitial beside a vacancy.", "r²SCAN": 76.4, "HSE06": 75.9, "PBEsol": 75.2}], "agreement": {"margin": 1.0, "all methods": {"on_each_member's_sign": {"agree": 2, "disagree": 0}, "on_each_pair's_order": {"agree": 1, "disagree": 0}}, "HSE06 against r²SCAN": {"on_each_member's_sign": {"agree": 2, "disagree": 0}, "on_each_pair's_order": {"agree": 1, "disagree": 0}, "mean_difference": -0.45, "mean_absolute_difference_as_percent_of_the_mean_size": 0.6, "mean_absolute_difference_in_changes_between_members_as_percent_of_their_mean_size": 4.3}, "PBEsol against r²SCAN": {"on_each_member's_sign": {"agree": 2, "disagree": 0}, "on_each_pair's_order": {"agree": 1, "disagree": 0}, "mean_difference": -1.2, "mean_absolute_difference_as_percent_of_the_mean_size": 1.5, "mean_absolute_difference_in_changes_between_members_as_percent_of_their_mean_size": 0.0}}}, {"quantity": "the guest's mean stiffness against being moved alone, as a change in per cent from that of the atom that it replaces", "methods_and_checks": ["Each value is from VASP's force constants in that method, our T-matrix for one defect, and phono3py's Boltzmann equation, with our own sum over the three lowest branches. HSE06 and PBEsol take part of their force constants from r²SCAN, so the three aren't independent. Scattering by free carriers is left out, and for dopants that give them the measured added resistivity is typically four times r²SCAN's. For other impurities r²SCAN's is typically off by a factor of 1.6, either way. Both missed our pass mark of 1.5."], "members": [{"member": "a charge of +2", "note": "It's rough in every method, for a reason that its own record gives. In r²SCAN the guest has moved 0.7 Å off the site of the P that it replaces, so it isn't a plain substitution.", "r²SCAN": -71.0, "HSE06": -72.0, "PBEsol": -71.0}, {"member": "a charge of 0", "note": "It's rough in every method, for a reason that its own record gives. In r²SCAN the guest has moved 1.2 Å off the site of the P that it replaces, so it isn't a plain substitution, and is more like an interstitial beside a vacancy.", "r²SCAN": -64.0, "HSE06": -66.0, "PBEsol": -67.0}], "agreement": {"margin": 2.0, "all methods": {"on_each_member's_sign": {"agree": 2, "disagree": 0}, "on_each_pair's_order": {"agree": 1, "disagree": 0}}, "HSE06 against r²SCAN": {"on_each_member's_sign": {"agree": 2, "disagree": 0}, "on_each_pair's_order": {"agree": 1, "disagree": 0}, "mean_difference": -1.5, "mean_absolute_difference_as_percent_of_the_mean_size": 2.2, "mean_absolute_difference_in_changes_between_members_as_percent_of_their_mean_size": 14.3}, "PBEsol against r²SCAN": {"on_each_member's_sign": {"agree": 2, "disagree": 0}, "on_each_pair's_order": {"agree": 1, "disagree": 0}, "mean_difference": -1.5, "mean_absolute_difference_as_percent_of_the_mean_size": 2.2, "mean_absolute_difference_in_changes_between_members_as_percent_of_their_mean_size": 42.9}}}]}